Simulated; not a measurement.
{"formula": "Rb5LiO2Te", "space_group": "P4/mmm", "property": "point defect", "of": {"defect": "Mg on Li's site"}, "method": {"name": "r²SCAN+rVV10 supercell at one k-point, searched from several starting structures in PBEsol, corrected for its size, and set against HSE06's band edges", "program": "VASP 6.6.1, with our DFT code for the band edges and the permittivity, and pydefect 0.10.1 for the correction"}, "notes": ["Charges from +1 to −1 were calculated, in a supercell of 54 atoms whose images lie 12.3 Å apart. There, at one mean-value k-point, away from Γ, VASP relaxed eight defect structures with PBEsol, and then, with r²SCAN+rVV10, the best at each charge that the defect held. A relaxation stops, often at its first step in the second functional, once it is predicted to gain under 4 meV more in the first or 8 meV in the second, and that gain is counted. One that runs out of steps may have up to 50 meV left. The size correction (after Kumagai and Oba) uses a static permittivity of 7.4 to 7.7 by axis.", "O₂ is taken as no richer than at 1000 K and 1 bar, and all else is at 0 K.", "The remaining notes are on the crystal's structure and ground state.", "Without spin–orbit coupling, a narrow gap in r²SCAN+rVV10 of a compound of Sb, Te, Hg or Tl can be too wide as well as too narrow."], "caution": "Some of these results are doubtful; see the notes after them.", "structure": {"cell": {"a": 5.541, "c": 9.422}, "sites": [["Rb", "1a", 0, 0, 0], ["Rb", "4i", 0, 0.5, 0.2624], ["Li", "1b", 0, 0, 0.5], ["O", "2g", 0, 0, 0.3127], ["Te", "1c", 0.5, 0.5, 0]], "relaxed_in": "r²SCAN+rVV10", "starting_structure": "a calculated one from the Alexandria database"}, "values": {"host_band_gap_eV": 1.95, "stable_charges": [1, 0], "transition_levels": [{"charges": "+1/0", "above_valence_band_eV": 1.18, "below_conduction_band_eV": 0.77}], "formation_energy_with_fermi_level_at_valence_band_top_eV": {"+1": 0.2, "0": 1.39, "-1": 4.16}, "formation_energy_with_fermi_level_in_mid_gap_eV": 1.18, "growth_for_these_energies": {"favours_the_defect": "most", "chemical_potentials_from_elements_at_0_K_eV": {"Mg": -2.86, "Li": -1.36}, "in_equilibrium_with": ["the phases into which the crystal would decompose, in its place", "solid Rb₂O from the Materials Project", "solid RbLiO (structure by analogy)", "solid Rb₉O₂ from the Materials Project", "solid Rb₆MgO₄ (structure by analogy)"]}, "unpaired_electrons": {"+1": 0, "0": 1}, "capture_of_a_carrier": {"charge_before": 0, "captures": "hole", "zero_phonon_line_eV": 1.18, "relaxation_energy_eV": 0.45, "mean_phonon_energy_meV": 36, "huang_rhys_factor": 12.5, "classical_barrier_to_nonradiative_capture_eV": 0.3, "emission_peak_if_radiative_eV": 0.73, "emission_width_at_300_K_eV": 0.39}}, "ground_state": {"method": "r²SCAN+rVV10", "program": "our DFT code", "energy_above_hull_meV_per_atom": 41, "magnetic_order": "none"}, "notes_on_the_results": {"notes": ["Aligned by the mean electrostatic potential, HSE06's valence-band top lies 0.60 eV below r²SCAN+rVV10's, and its conduction-band bottom 0.41 eV above r²SCAN+rVV10's, whose gap is 0.94 eV with the supercell's settings. These values leave out spin–orbit coupling, which hardly changes the ground state's gap. Unless it is said below, a deep level stays put while those edges move, so its depth changes by that edge's shift.", "At a charge of +1, it has 2 O at 1.81 Å, where Li had 2 O at 1.77 Å. At a charge of 0, with one unpaired electron and 57% of the atoms' spin on four Rb, two O and one Mg, it has 2 O at 1.83 Å, where Li had 2 O at 1.77 Å.", "These energies put the crystal 41 meV per atom above its competing phases of other formulas, so it is taken as level with them, which narrows the chemical potentials' range or fixes them.", "At a charge of 0 the defect can capture a hole from the valence-band top, which frees 1.18 eV. The atoms then move, by 2.6 amu^½ Å in mass-weighted distance, and give 0.45 eV to phonons, so the emission peaks at 0.73 eV. Of that relaxation, 0.26 eV is the correction for the cell's size, mostly for the ions' polarisation beyond it. The motion and its forces are only those within the cell. By the forces that set off that motion, the phonons' mean energy is 36 meV, and so the Huang–Rhys factor is 12. That makes the band 0.30 eV wide at half its height in the cold, and 0.39 eV at 300 K. The two states' parabolas cross 0.30 eV up, which is the classical barrier to capture without light. Any error in HSE06's gap passes into these energies. Stiff modes rule the phonons' mean energy, so the Huang–Rhys factor is a lower bound. The hole is taken from its band's edge, though by this method it first traps itself in this crystal, by perhaps 0.21 eV, which would lower the zero-phonon line by as much. In our tests in GaN, this method's emission peaks were 0.15 to 0.9 eV too low.", "At a charge of −1 the extra electrons spread widely from each of the search's usual starting structures that settled in PBEsol, whose conduction band lies too low. So two distorted starting structures were relaxed again at a k-point where that band lies 0.52 eV higher. None gave a settled structure with those electrons localised in the gap. A DX centre isn't ruled out.", "At a charge of −1, where it isn't stable, the last carriers may be the band's own, which only so small a cell holds near the defect. Only the nearest neighbours are listed, so longer bonds may be left out."], "on_the_method": {"known_error": "Twenty donors' levels were 0.15 eV from measured ones on average, but the seven deeper than 0.1 eV were 0.4 off and the worst 1.4; formation energies were 0.5 eV off for Schottky and Frenkel pairs, nearly all in halides, and a like calculation of neutral oxygen vacancies was 0.8 eV off."}}, "run_times": {"this_property": ["Our DFT code, r²SCAN single point, 2 runs (9 atoms): 4 s (36 k-points) and 12 s (128 k-points) on 4 vCPUs.", "Our DFT code, r²SCAN single point with band energies, 3 runs (9 atoms): from 4 s (36 k-points, bands at 13 k-points) to 14 s (64 k-points, bands at 4 k-points) on 4 vCPUs, summing to 32 s.", "Our DFT code, HSE06 single point with band energies (9 atoms, 75 k-points, bands at 1 k-point): 70 s on 16 vCPUs (Intel Xeon).", "Our DFT code, r²SCAN DFPT Γ-point phonons, permittivity and Born charges with their ground state (9 atoms, 72 k-points, further k-points of its own for the field's response): 58 s on 16 vCPUs (AMD EPYC).", "pydefect, finite-size charge corrections, 13 runs: 1 to 3 s each on 4 vCPUs (AMD EPYC), summing to 28 s.", "Its runs, timed or not, include those on the perfect crystal, and any on an element, but not those behind its hull of competing phases."]}}